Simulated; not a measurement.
{"formula": "C14H19NO5", "space_group": "P-1", "property": "orbital make-up of the electronic states", "method": {"name": "r²SCAN+rVV10, with Löwdin's projections of the states", "program": "our DFT code", "known_error": "In our tests on 61 crystals, our DFT code and VASP agreed within 0.05 eV on a centre and 1 point on a share nine times in ten, but another choice of orbitals often changes a share by 10 to 60% of itself, and typically moves a centre by 0.1 eV, or by 0.3 for an early metal's d and 0.7 for a metal's p."}, "notes": ["Our DFT code projects the states on free atoms' orbitals, made orthogonal by Löwdin's method, and our own script averages over energy, so counts and shares are approximate.", "A shell's centre is the mean energy of the middle 80% of its filled states, over all its element's atoms, and its marks are the means around their 10% and 90% points. Its count includes its share of the bonds, so a formally empty shell has one too.", "Energies are from the valence-band top, and states are counted down to −12 eV. A shell may have gaps between its marks, so its centre is a mean and needn't be a level. Weight in a distant band can pull a mark far out, and the centre too.", "The shares of the highest filled and the lowest empty state are means over any states that are degenerate with them. Those within 0.3 eV can differ, since a flatter band nearby can outweigh that state.", "The rest of the states lies in shells that aren't named, such as most elements' outer s, or in no orbital, as between the atoms.", "The remaining notes are on the crystal's structure and ground state.", "In a crystal of molecules, the gap in r²SCAN+rVV10 was typically 35 to 45% narrower than by G₀W₀ in our tests."], "caution": "Some of these results are doubtful; see the notes after them.", "values": {"filled_shells": {"C 2p": {"electrons_per_atom": 2.7, "centre_eV": -4.55, "lower_mark_eV": -8.5, "upper_mark_eV": -1.1}, "H 1s": {"electrons_per_atom": 0.7, "centre_eV": -4.86, "lower_mark_eV": -10.1, "upper_mark_eV": -2.0}, "O 2p": {"electrons_per_atom": 4.5, "centre_eV": -3.43, "lower_mark_eV": -7.6, "upper_mark_eV": -0.5}, "N 2p": {"electrons_per_atom": 3.2, "centre_eV": -4.64, "lower_mark_eV": -9.4, "upper_mark_eV": -0.8}}, "shares_within_0.3_eV_of_the_valence_band_top_percent": {"O 2p": 47, "C 2p": 38, "H 1s": 11, "N 2p": 2, "the rest": 2}, "shares_within_0.3_eV_of_the_conduction_band_bottom_percent": {"C 2p": 56, "O 2p": 34, "H 1s": 4, "N 2p": 1, "the rest": 6}, "shares_of_the_highest_filled_state_percent": {"C 2p": 59, "O 2p": 30, "H 1s": 7, "N 2p": 2, "the rest": 2}, "shares_of_the_lowest_empty_state_percent": {"C 2p": 56, "O 2p": 33, "H 1s": 4, "N 2p": 1, "the rest": 6}}, "structure": {"cell": {"a": 8.851, "b": 9.296, "c": 9.58, "alpha": 101.27, "beta": 115.57, "gamma": 95.64}, "sites": [["C", "2i", 0.0206, 0.3147, 0.2514], ["C", "2i", 0.0809, 0.9092, 0.1575], ["C", "2i", 0.1178, 0.7521, 0.1412], ["C", "2i", 0.1852, 0.1836, 0.6078], ["C", "2i", 0.194, 0.4533, 0.6133], ["C", "2i", 0.2044, 0.3029, 0.5258], ["C", "2i", 0.2166, 0.7236, 0.042], ["C", "2i", 0.2643, 0.879, 0.9227], ["C", "2i", 0.2662, 0.5798, 0.0387], ["C", "2i", 0.3125, 0.4635, 0.0541], ["C", "2i", 0.3667, 0.3095, 0.5078], ["C", "2i", 0.358, 0.3212, 0.0753], ["C", "2i", 0.3646, 0.86, 0.0914], ["C", "2i", 0.3772, 0.9877, 0.2229], ["H", "2i", -0.0047, 0.6715, 0.0784], ["H", "2i", 0.0322, 0.0886, 0.9507], ["H", "2i", 0.0529, 0.9363, 0.2591], ["H", "2i", 0.0619, 0.173, 0.6091], ["H", "2i", 0.074, 0.445, 0.6205], ["H", "2i", 0.2069, 0.5416, 0.5567], ["H", "2i", 0.1948, 0.0747, 0.5482], ["H", "2i", 0.1964, 0.6265, 0.2873], ["H", "2i", 0.2864, 0.2161, 0.7313], ["H", "2i", 0.2979, 0.4827, 0.7357], ["H", "2i", 0.2862, 0.2309, 0.9649], ["H", "2i", 0.328, 0.2907, 0.1665], ["H", "2i", 0.3655, 0.2018, 0.4373], ["H", "2i", 0.3826, 0.3966, 0.4512], ["H", "2i", 0.4258, 0.9569, 0.337], ["H", "2i", 0.4643, 0.087, 0.2364], ["H", "2i", 0.4759, 0.334, 0.6271], ["H", "2i", 0.4882, 0.832, 0.1151], ["H", "2i", 0.4941, 0.3254, 0.1131], ["O", "2i", 0.0492, 0.2471, 0.3661], ["O", "2i", 0.1083, 0.4248, 0.2528], ["O", "2i", 0.2144, 0.0262, 0.1796], ["O", "2i", 0.2159, 0.7331, 0.296], ["O", "2i", 0.2832, 0.9629, 0.8481], ["N", "2i", 0.1332, 0.7578, 0.8832]], "relaxed_in": "r²SCAN+rVV10", "starting_structure": "a measured one from the Crystallography Open Database"}, "ground_state": {"method": "r²SCAN+rVV10", "program": "our DFT code", "energy_above_hull_meV_per_atom": 237, "magnetic_order": "none"}, "notes_on_the_results": {"notes": ["What a shell has below the lowest energy that is counted, as in the 2s bands of N, O and F, is left out, so its count can be short. That limit may run through a band here, so the marks and centres of H 1s may depend on it.", "The remaining notes are on the crystal's structure and ground state.", "Its volume ends 5% smaller than in the measured structure from which it began. The calculation leaves out thermal and zero-point expansion."]}, "run_times": {"this_property": ["Our DFT code, r²SCAN+rVV10 single point with density of states (78 atoms, 36 k-points, 7×7×7 k-mesh for the density of states): 5.0 min on 16 vCPUs (Intel Xeon)."]}}